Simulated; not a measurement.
{"formula": "HfTeSe4", "space_group": "P2/m", "property": "spin–orbit splittings at the band edges", "method": {"name": "r²SCAN with spin–orbit coupling", "program": "dft", "known_error": "In our tests on 11 semiconductors with no atom heavier than tellurium, r²SCAN's split-off energies were typically 5% under the measured ones (in Carrier and Wei, arXiv:cond-mat/0403409), while its gaps are usually too narrow, and its spin splittings have had only one test against measurement (Sakano et al., arXiv:1205.3005)."}, "notes": ["The bands, and so the gap, were made self-consistent with spin–orbit coupling, with no atom moved.", "The crystal has an inversion, which with time reversal keeps every level twofold, so no band's spins are split.", "Coordinates of k are in the reciprocal axes of the conventional cell.", "The remaining notes are on the crystal's structure and ground state.", "Without spin–orbit coupling, a narrow gap in r²SCAN+rVV10 of a compound of Sb, Te, Hg or Tl can be too wide as well as too narrow.", "With spin–orbit coupling a gap in r²SCAN+rVV10 is usually too narrow, so it needn't be nearer the real one than the gap without."], "structure": {"cell": {"a": 6.168, "b": 3.836, "c": 6.791, "beta": 90.71}, "sites": [["Hf", "1a", 0, 0, 0], ["Te", "1f", 0, 0.5, 0.5], ["Se", "2m", 0.258, 0, 0.32], ["Se", "2n", 0.2507, 0.5, 0.8436]], "relaxed_in": "r²SCAN+rVV10", "starting_structure": "a calculated one from the Materials Project"}, "values": {"r²SCAN_gap_without_the_coupling_eV": 0.97, "r²SCAN_gap_with_the_coupling_eV": 0.84, "valence_top_at": "zone-boundary point k = (0, 0, 0.5)", "conduction_bottom_at": "zone-boundary point k = (0, 0, 0.5)", "valence_spin_splitting_meV": 0, "valence_spin_splitting_coefficient_α_eV_Å": 0, "conduction_spin_splitting_meV": 0, "conduction_spin_splitting_coefficient_α_eV_Å": 0}, "ground_state": {"method": "r²SCAN+rVV10", "program": "dft", "energy_above_hull_meV_per_atom": 31, "magnetic_order": "none"}, "notes_on_the_results": {"notes": ["Without the coupling, the valence edge at the zone-boundary point k = (0, 0, 0.5) has three levels within 659 meV. With it, the second pair of levels there lies 490 meV lower than the first, and the third 818 meV lower. The closest fit to one threefold level has a split-off energy of 389 meV. That doesn't count as a value, since levels so far apart may be unrelated, and fit by chance.", "Without the coupling, the conduction edge at the zone-boundary point k = (0, 0, 0.5) has three levels within 623 meV. With it, the second pair of levels there lies 515 meV higher than the first, and the third 789 meV higher. The closest fit to one threefold level has a split-off energy of 409 meV. That doesn't count as a value, since levels so far apart may be unrelated, and fit by chance."]}, "run_times": {"this_property": ["r²SCAN single point, 2 runs (6 atoms): 10 s (60 k-points) and 12 s (224 k-points) on 4 vCPUs (AMD EPYC).", "r²SCAN single point with band energies (6 atoms, 144 k-points, bands at 224 k-points): 7 s on 16 vCPUs (AMD EPYC).", "r²SCAN single point with band energies (6 atoms, 144 k-points, bands at 21 k-points): 10 s on 4 vCPUs (AMD EPYC).", "r²SCAN+SOC single point with band energies (6 atoms, 90 k-points, with a search for the band edges over many further k-points): 10 s on 16 vCPUs (AMD EPYC).", "Together these used 6.7 vCPU-minutes."]}}